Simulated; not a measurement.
{"formula": "K6Si2O7", "space_group": "P2_1/c", "property": "point defect", "of": {"defect": "O vacancy", "site": ["O", "4e", 0.4279, 0.6589, 0.6287]}, "method": {"name": "HSE06 supercell at one k-point, with the atoms held where r²SCAN left them after a search in PBEsol, and corrected for its size", "program": "VASP 6.6.1, with our DFT code for the band gap and the permittivities, and pydefect 0.10.1 for the correction", "known_error": "Seven anion vacancies' levels were 0.5 eV from measured ones on average."}, "notes": ["Only the nearest neighbours are listed, so longer bonds may be left out.", "The remaining notes are on the crystal's structure and ground state.", "The gap in r²SCAN is typically 20 to 30% too narrow, by our tests."], "caution": "Some of these results are doubtful; see the notes after them.", "structure": {"cell": {"a": 6.436, "b": 8.87, "c": 10.855, "beta": 124.88}, "sites": [["K", "4e", 0.1028, 0.2179, 0.2224], ["K", "4e", 0.2931, 0.5262, 0.0454], ["K", "4e", 0.4708, 0.149, 0.0857], ["Si", "4e", 0.174, 0.636, 0.6263], ["O", "2a", 0, 0, 0], ["O", "4e", 0.0054, 0.2147, 0.4346], ["O", "4e", 0.2391, 0.5818, 0.7878], ["O", "4e", 0.4279, 0.6589, 0.6287]], "relaxed_in": "r²SCAN", "starting_structure": "a measured one from the Crystallography Open Database"}, "values": {"host_band_gap_eV": 5.25, "stable_charges": [2, 0], "further_charges_may_be_stable": true, "transition_levels": [{"charges": "+2/0", "above_valence_band_eV": 3.04, "below_conduction_band_eV": 2.21}]}, "ground_state": {"method": "r²SCAN", "program": "our DFT code", "energy_above_hull_meV_per_atom": 0, "magnetic_order": "none"}, "notes_on_the_results": {"notes": ["Charges from +2 to 0 were calculated, in a supercell of 60 atoms whose images lie 10.9 Å apart. There, at one mean-value k-point, away from Γ, VASP relaxed eight defect structures with PBEsol, and then, with r²SCAN, the best at each charge that the defect held. A relaxation stops, often at its first step in the second functional, once it is predicted to gain under 4 meV more in the first or 8 meV in the second, and that gain is counted. One that runs out of steps may have up to 50 meV left. The size correction (after Kumagai and Oba) uses a static permittivity of 6.3 to 7.8 by axis. Of three sites it is on the one that is lowest at a charge of +2, by 0.25 and 2.38 eV in PBEsol. Its other charges were started only there, and on another site its levels may differ. Of the four sites that O has, only three were calculated.", "VASP then ran HSE06 on three of the defect's structures and on the perfect cell, with the atoms held. Those are the states that were stable in r²SCAN or might become so, and the hybrid hasn't tested any other charge. The valence-band top is the perfect cell's highest level, moved by r²SCAN's step from its k-point to the true top, and the gap of 5.3 eV is HSE06's by our DFT code.", "As the Fermi level rises through the gap, the defect's charge goes from +2 to 0. (+2/0) lies 3.04 eV above the valence-band top and 2.21 eV below the conduction-band bottom. It takes more than one electron at once (negative U), and there the charge +1 lies 0.32 eV higher. No negative state was found to be stable in the gap.", "Counting from the valence-band top, the study from r²SCAN's energies, in the same gap, has (+2/0) at 2.94 eV.", "At a charge of +2, one O atom nearby moves 1.8 Å, to lie between two empty sites, and then has 2 Si at 1.72 Å, while one other O atom moves 1.2 Å towards the site. At a charge of 0, its nearest Si (at first 1.63 Å away) moves about 0.1 Å inwards.", "No run was made at a negative charge, since the search stops where PBEsol shows no level of the defect's own for more electrons, so such a state isn't ruled out.", "HSE06 often makes so wide a gap too narrow, by a few tenths of an eV or, in the widest, by over 2 eV, so levels may lie further from one edge or both than is given, and one just inside the true gap may be missed."]}, "run_times": {"this_property": ["Our DFT code, r²SCAN single point (30 atoms, 24 k-points): 13 s on 4 vCPUs (AMD EPYC).", "Our DFT code, HSE06 single point (30 atoms, 12 k-points): 91 s on 16 vCPUs (AMD EPYC).", "Our DFT code, r²SCAN single point with band energies (30 atoms, 40 k-points, bands at 4 k-points): 10 s on 16 vCPUs (AMD EPYC).", "Our DFT code, r²SCAN DFPT Γ-point phonons, permittivity and Born charges with their ground state (30 atoms, 24 k-points, further k-points of its own for the field's response): 84 s on 16 vCPUs (AMD EPYC).", "pydefect, finite-size charge corrections, 10 runs: 2 s each on 4 vCPUs, summing to 20 s.", "Its runs, timed or not, include those on the perfect crystal, and the semilocal search for the defect's structures."]}}